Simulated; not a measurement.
{"formula": "PtCuAg", "space_group": "P3m1", "property": "plasma frequency and Fermi velocity", "method": {"name": "r²SCAN", "program": "The DFT code and BoltzTraP2 26.3.1", "known_error": "In our tests on 28 metals, its plasma frequencies missed the measured ones by 13% in the median and were mostly too high, most of all in the magnets Fe and FeSn, at 1.7 and 2.6 times the measured."}, "notes": ["BoltzTraP2 interpolated the bands from 449 irreducible k-points. The sums over the Fermi surface are at 300 K, without spin–orbit coupling. The plasma frequency is Drude's, unscreened. All electrons are taken to have one mean free path λ, which isn't calculated. Correlations that make electrons heavier are left out."], "structure": {"cell": {"a": 2.76, "c": 6.679}, "sites": [["Pt", "1a", 0, 0, 0], ["Cu", "1b", "1/3", "2/3", 0.3127], ["Ag", "1c", "2/3", "1/3", 0.6371]], "relaxed_in": "r²SCAN", "starting_structure": "a calculated one from the Alexandria database"}, "values": {"plasma_frequency_eV": 7.14, "rms_fermi_velocity_1e5_m_per_s": 9.07, "resistivity_times_mean_free_path_1e-16_ohm_m2": 8.93, "lowest_plasma_frequency_eV": 5.92, "highest_plasma_frequency_eV": 7.67, "resistivity_times_mean_free_path_along_best_axis_1e-16_ohm_m2": 7.61, "resistivity_times_mean_free_path_along_worst_axis_1e-16_ohm_m2": 13.6}, "ground_state": {"method": "r²SCAN", "program": "dft", "energy_above_hull_meV_per_atom": 71, "magnetic_order": "none"}, "notes_on_the_results": {"notes": ["The plasma frequency is 7.67 eV in the ab plane and 5.92 along c, with a root mean square of 7.14. On their own k-mesh, these sums have 0.35 states per eV and atom at the Fermi level.", "The resistivity times λ is 7.61 × 10⁻¹⁶ Ω m² in the ab plane and 13.6 along c, with a harmonic mean of 8.93."]}, "run_times": {"this_property": ["r²SCAN single point with band energies, 3 runs (3 atoms, 1,125 k-points): from 10 s (bands at 204 k-points) to 13 s (bands at 320 k-points) on 4 vCPUs (AMD EPYC), summing to 36 s.", "BoltzTraP2, band interpolation and Boltzmann transport, 2 runs (3 atoms, 4 bands): 11 s (204 irreducible k-points) and 11 s (449 irreducible k-points) on 4 vCPUs (AMD EPYC).", "Together these used 3.9 vCPU-minutes."]}}